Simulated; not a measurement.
{"formula": "CsNiP3O9", "space_group": "R3", "property": "relaxed structure and formation energy", "method": {"name": "r²SCAN+U (U = 2.4 eV on Ni)", "program": "dft", "known_error": "On oxides and halides with a U in our tests, it missed measured formation enthalpies by 0.03 eV per atom and volumes by 1% on average. Its competing phases and elements may have used any of our builds. Put on one zero, their energies agreed within 0.13 meV per atom in nine of ten, but about one magnetic run in fifty ended in another state."}, "notes": ["The hull is built from a list of measured and predicted phases of these elements, in the same method. Most of those were relaxed by a learned potential and then loosely by DFT, which in a few left the potential's cell as it was.", "The energies of the metals with a U, and of O₂, F₂ and Cl₂, each have a shift that is fitted to measured formation enthalpies.", "A label such as O1 counts that element's sites, in the structure's order.", "The formation energy is relative to bcc Cs, Ni's fitted energy, black P (measured enthalpies usually start from red P or else from white P, which lies higher) and O₂'s fitted energy.", "Our list of phases has no other structure of this formula, so none was compared.", "Its gap is called direct or indirect in the zone of the magnetic cell, which is twice as large as the crystal's primitive cell and folds its bands.", "In our tests on oxides of divalent Mn or Ni, the gap in r²SCAN with a U was mostly too narrow, by up to 1.8 eV.", "r²SCAN+U can choose the wrong magnetic order, or give one to a crystal that really has none."], "caution": "Some of these results are doubtful; see the notes after them.", "structure": {"cell": {"a": 10.252, "c": 7.43}, "sites": [["Cs", "3a", 0, 0, 0], ["Ni", "3a", 0, 0, 0.4993], ["P", "9b", 0.095, 0.7595, 0.3389], ["O", "9b", 0.0122, 0.6606, 0.5153], ["O", "9b", 0.0913, 0.9024, 0.3399], ["O", "9b", 0.1896, 0.0914, 0.6576]], "relaxed_in": "r²SCAN+U (U = 2.4 eV on Ni)", "before_relaxation": {"source": "a calculated one from the Open Quantum Materials Database", "space_group": "R3", "cell": {"a": 10.064, "c": 7.198}, "sites": [["Cs", "3a", 0, 0, 0], ["Ni", "3a", 0, 0, 0.4975], ["P", "9b", 0.1025, 0.7613, 0.3556], ["O", "9b", 0.0458, 0.6891, 0.5608], ["O", "9b", 0.0818, 0.8967, 0.3301], ["O", "9b", 0.19, 0.075, 0.6594]]}}, "values": {"formation_energy_eV_per_atom": -2.342, "energy_above_hull_meV_per_atom": 0, "band_gap_eV": 5.06, "gap_is_direct": false, "least_direct_gap_eV": 5.08, "density_g_per_cm3": 3.16, "volume_Å3_per_atom": 16.1, "magnetic_order": "antiferromagnetic", "kind_of_order_is_decided_in_this_method": true, "net_moment_μB_per_formula_unit": 0.0, "dimensions_of_bonding": 3, "is_polar": true, "nearest_neighbours_Å": {"P–O": 1.48, "Ni–O": 2.05, "Cs–O": 3.03}, "neighbours": {"Cs": "12 O (6 at 3.03 to 3.05 and 6 at 3.45 to 3.71 Å) and 2 Ni at 3.71 and 3.72 Å", "Ni": "6 O at 2.05 Å [NiO₆ octahedron]", "P": "4 O (2 at 1.48, 1 at 1.61 and 1 at 1.62 Å)", "O1": "2 P at 1.61 and 1.62 Å (135° apart) and 2 Cs at 3.45 and 3.71 Å", "O2": "1 P at 1.48 Å, 1 Ni at 2.05 Å (P–O–Ni 137°) and 1 Cs at 3.03 Å", "O3": "1 P at 1.48 Å, 1 Ni at 2.05 Å (P–O–Ni 137°) and 1 Cs at 3.05 Å"}, "shortest_distances_of_other_pairs_Å": {"Cs–P": 3.89}, "lowest_mixture_of_other_formulas": [{"formula": "NiP2O6", "space_group": "C2/c", "share_of_atoms": 0.643, "formation_energy_eV_per_atom": -2.218, "structure_is_from": "our own calculations"}, {"formula": "CsPO3", "space_group": "P2_1/c", "share_of_atoms": 0.357, "formation_energy_eV_per_atom": -2.541, "structure_is_from": "the Materials Project"}], "energy_above_that_mixture_meV_per_atom": -9}, "notes_on_the_results": {"notes": ["DFT reaches this structure both by itself and after a learned potential has taken the relaxation's first steps. No distortion of lower symmetry was looked for, except any that an order of spins or orbitals brings, so the crystal may be unstable against one.", "The lowest orders that were compared lie within 1 meV per magnetic atom of each other, so in this method the crystal would order only below about 10 K, if at all, unless other pairs of spins couple more strongly.", "The crystal's relaxation moved far from the starting structure.", "Through its 6 O, Ni shares corners with 6 P. Through its 4 O, P shares corners with 2 Ni and 2 P (P–O–P 135°). That count leaves out Cs.", "The relaxed crystal is itself among the listed phases, one from OQMD.", "Occupations of the d shells' natural orbitals, out of 1 for each spin, with U = 2.4 eV on Ni: Ni, majority 1.00 × 3, 0.99 × 2 and minority 1.00 × 3, 0.11 × 2."]}, "run_times": {"relaxation_and_ground_state": ["The learned potential PET-OMat, first guess at the structure, which DFT may not use (14 atoms): 8 s on 4 vCPUs (Intel Xeon).", "r²SCAN+U single point, 6 runs: from 6 s (14 atoms, 3×3×3 k-mesh, light settings) to 18 s (14 atoms, 54 k-points, spin-polarised) on 4 vCPUs (Intel Xeon), summing to 78 s.", "r²SCAN+U single point, 5 runs (spin-polarised): from 7 s (28 atoms, 16 k-points, light settings) to 14 s (28 atoms, 108 k-points) on 16 vCPUs (AMD EPYC), summing to 51 s.", "r²SCAN+U relaxation (14 atoms, 54 k-points, spin-polarised, 8 steps): 16 s on 16 vCPUs (AMD EPYC).", "r²SCAN+U relaxation (14 atoms, 28 k-points, spin-polarised, 7 steps): 41 s on 4 vCPUs (Intel Xeon).", "r²SCAN+U single point with band energies, 2 runs (28 atoms, 108 k-points, spin-polarised): 24 s (bands at 14 k-points) and 44 s (bands at 35 k-points) on 16 vCPUs.", "Together these used 44 vCPU-minutes."]}}